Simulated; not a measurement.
{"formula": "Ca5Sn2Te2", "space_group": "Cmce", "property": "spin–orbit splittings at the band edges", "method": {"name": "r²SCAN with spin–orbit coupling", "program": "dft", "known_error": "In our tests on 11 semiconductors with no atom heavier than tellurium, r²SCAN's split-off energies were typically 5% under the measured ones (in Carrier and Wei, arXiv:cond-mat/0403409), while its gaps are usually too narrow, and its spin splittings have had only one test against measurement (Sakano et al., arXiv:1205.3005)."}, "notes": ["The bands, and so the gap, were made self-consistent with spin–orbit coupling, with no atom moved.", "The crystal has an inversion, which with time reversal keeps every level twofold, so no band's spins are split.", "Coordinates of k are in the reciprocal axes of the conventional cell.", "The remaining notes are on the crystal's structure and ground state.", "Without spin–orbit coupling, a narrow gap in r²SCAN+rVV10 of a compound of Sb, Te, Hg or Tl can be too wide as well as too narrow."], "values": {"r²SCAN_gap_without_the_coupling_eV": 1.05, "r²SCAN_gap_with_the_coupling_eV": 1.04, "valence_top_at": "zone-boundary point k = (1, 0, 0)", "conduction_bottom_at": "near k = (0.01, 0.01, 0.48)", "valence_spin_splitting_meV": 0, "valence_spin_splitting_coefficient_α_eV_Å": 0, "conduction_spin_splitting_meV": 0, "conduction_spin_splitting_coefficient_α_eV_Å": 0}, "structure": {"cell": {"a": 16.113, "b": 8.214, "c": 8.233}, "sites": [["Ca", "4a", 0, 0, 0], ["Ca", "16g", 0.1347, 0.1693, 0.3333], ["Sn", "8f", 0, 0.1264, 0.6263], ["Te", "8d", 0.2057, 0, 0]], "relaxed_in": "r²SCAN+rVV10", "starting_structure": "a guess, made by putting other elements into another crystal's structure, and relaxing or resizing it with learned potentials"}, "ground_state": {"method": "r²SCAN+rVV10", "program": "dft", "energy_above_hull_meV_per_atom": 0, "magnetic_order": "none"}, "notes_on_the_results": {"notes": ["Without the coupling, neither edge is a threefold level that lies clear of the other bands, so no split-off energy is given."]}, "run_times": {"this_property": ["r²SCAN single point, 2 runs (18 atoms): 13 s (3×3×3 k-mesh) and 34 s (90 k-points) on 4 vCPUs (AMD EPYC).", "r²SCAN single point with band energies, 4 runs (18 atoms, 3×3×3 k-mesh): from 18 s (bands at 52 k-points) to 26 s (bands at 48 k-points) on 16 vCPUs (AMD EPYC), summing to 85 s.", "r²SCAN single point with band energies, 2 runs (18 atoms, 3×3×3 k-mesh): 24 s (bands at 13 k-points) and 25 s (bands at 11 k-points) on 4 vCPUs (AMD EPYC).", "r²SCAN+SOC single point with band energies (18 atoms, 3×3×3 k-mesh, with a search for the band edges over many further k-points): 31 s on 16 vCPUs (AMD EPYC).", "Together these used 37 vCPU-minutes."]}}